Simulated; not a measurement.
{"formula": "Cu2Si", "space_group": "Cm", "property": "plasma frequency and Fermi velocity", "method": {"name": "r²SCAN", "program": "The DFT code and BoltzTraP2 26.3.1", "known_error": "In our tests on 28 metals, its plasma frequencies missed the measured ones by 13% in the median and were mostly too high, most of all in the magnets Fe and FeSn, at 1.7 and 2.6 times the measured."}, "notes": ["BoltzTraP2 interpolated the bands from 774 irreducible k-points. The sums over the Fermi surface are at 300 K, without spin–orbit coupling. The plasma frequency is Drude's, unscreened. All electrons are taken to have one mean free path λ, which isn't calculated. Correlations that make electrons heavier are left out."], "caution": "The crystal's structure or ground state is in some doubt; see the notes after the results.", "values": {"plasma_frequency_eV": 5.7, "rms_fermi_velocity_1e5_m_per_s": 7.81, "resistivity_times_mean_free_path_1e-16_ohm_m2": 13.0, "lowest_plasma_frequency_eV": 5.6, "highest_plasma_frequency_eV": 5.89, "resistivity_times_mean_free_path_along_best_axis_1e-16_ohm_m2": 12.5, "resistivity_times_mean_free_path_along_worst_axis_1e-16_ohm_m2": 13.4}, "structure": {"cell": {"a": 9.198, "b": 2.671, "c": 6.014, "beta": 99.91}, "sites": [["Cu", "2a", 0, 0, 0], ["Cu", "2a", 0.0705, 0, 0.5927], ["Cu", "2a", 0.347, 0, 0.6632], ["Cu", "2a", 0.6934, 0, 0.2985], ["Si", "2a", 0.4183, 0, 0.2974], ["Si", "2a", 0.7135, 0, 0.8972]], "relaxed_in": "r²SCAN", "starting_structure": "a calculated one from the Alexandria database"}, "ground_state": {"method": "r²SCAN", "program": "dft", "energy_above_hull_meV_per_atom": 124, "magnetic_order": "none"}, "notes_on_the_results": {"notes": ["The plasma frequency is 5.89 eV at 19° from the normal to the bc plane, 5.61 at 19° from c and 5.60 along b, with a root mean square of 5.70. On their own k-mesh, these sums have 0.25 states per eV and atom at the Fermi level.", "The resistivity times λ is 12.5 × 10⁻¹⁶ Ω m² at 4° from a, 13.1 at 4° from the normal to the ab plane and 13.4 along b, with a harmonic mean of 13.0.", "The remaining notes are on the crystal's structure and ground state.", "Another structure of this formula, one from Alexandria in space group P-62m, lies 28 meV per atom below the crystal."]}, "run_times": {"this_property": ["r²SCAN single point with band energies (6 atoms, 750 k-points, bands at 273 k-points): 25 s on 4 vCPUs (Intel Xeon).", "r²SCAN single point with band energies, 2 runs (6 atoms, 750 k-points): 12 s (bands at 774 k-points) and 12 s (bands at 320 k-points) on 16 vCPUs (Intel Xeon).", "BoltzTraP2, band interpolation and Boltzmann transport, 2 runs (6 atoms, 4 bands): 12 s (273 irreducible k-points) and 12 s (774 irreducible k-points) on 4 vCPUs (AMD EPYC).", "Together these used 9.7 vCPU-minutes."]}}